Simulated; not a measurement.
{"formula": "CsSmCdSe3", "space_group": "Cmcm", "property": "relaxed structure and ground state", "method": {"name": "BEEF-vdW", "program": "VASP 6.6.1", "in_general": "The crystal is relaxed with density functional theory in VASP, a plane-wave PAW code, using BEEF-vdW, a nonlocal van der Waals functional that was trained on molecules, solids and surfaces, with spin. DFT starts from a learned potential's guess (PET-MAD or PET-OMat) where that lies near the starting structure, and from the starting structure too where the guess goes far. A few collinear magnetic orders are tried wherever a moment survives, and the relaxation keeps the starting symmetry unless such an order lowers it. All this is at 0 K, for perfectly ordered crystals, without zero-point energy, spin–orbit coupling or a Hubbard U. VASP gives the energies, forces and stresses, and our own optimiser moves the atoms and the cell, with the stress corrected for the finite cutoff.", "caveats": ["Holding 4f in the core can leave false steps in formation energy against La and Lu, which keep it in the valence. We haven't measured them in BEEF-vdW. A frozen 4f shell overstates the lanthanides' contraction. In our r²SCAN tests against measured cells, insulators' volumes were typically 2% too large with Pr or Nd and 1 to 2% too small with Dy to Tm, against 0.5% too large with Y, La or Lu.", "Our PAW files hold the 4f electrons of Sm in the core, as those of a trivalent ion, so its 4f moments and levels are left out unless a method treats that shell by name."]}, "notes": ["Sm is calculated as trivalent, with its 4f electrons held in the core, so their moment and levels are left out.", "Holding 4f in the core can leave false steps in formation energy against La and Lu, which keep it in the valence. We haven't measured them in BEEF-vdW. A frozen 4f shell overstates the lanthanides' contraction. In our r²SCAN tests against measured cells, insulators' volumes were typically 2% too large with Pr or Nd and 1 to 2% too small with Dy to Tm, against 0.5% too large with Y, La or Lu."], "values": {"volume_Å3_per_atom": 34.35, "density_g_per_cm3": 5.1, "formation_energy_eV_per_atom": -1.394, "band_gap_eV": 2.07, "least_direct_gap_eV": 2.07, "magnetic_order_without_4f_moments": "none"}, "structure": {"cell": {"a": 4.392, "b": 16.425, "c": 11.427}, "sites": [["Cs", "4c", 0, 0.2567, 0.25], ["Sm", "4a", 0, 0, 0], ["Cd", "4c", 0, 0.5397, 0.25], ["Se", "4c", 0, 0.9399, 0.25], ["Se", "8f", 0, 0.3813, 0.5484]], "relaxed_in": "BEEF-vdW", "starting_structure": "a measured one from the Crystallography Open Database", "before_relaxation": {"space_group": "Cmcm", "cell": {"a": 4.3, "b": 15.779, "c": 11.201}, "sites": [["Cs", "4c", 0, 0.2575, 0.25], ["Sm", "4a", 0, 0, 0], ["Cd", "4c", 0, 0.5407, 0.25], ["Se", "4c", 0, 0.9397, 0.25], ["Se", "8f", 0, 0.3783, 0.5488]]}}, "measured": ["Measured at 153 K: a = 4.300 Å, b = 15.779 Å and c = 11.201 Å (Mitchell et al., Inorganic Chemistry, 2003; COD 4313791). The relaxed volume is 8.5% larger. In the measured cell, the relaxed fractional coordinates put every atom within 0.05 Å of its measured place."], "notes_on_the_results": {"notes": ["Relaxed CsSmCdSe₃: space group Cmcm, 12 atoms in the primitive cell, 34.35 Å³ per atom, 5.10 g/cm³", "Neighbours: Cs has 8 Se (2 at 3.73, 4 at 3.91 and 2 at 3.98 Å). Sm has 6 Se (4 at 2.99 and 2 at 3.02 Å) [SmSe₆ octahedron, angles 85 to 95°]. Cd has 4 Se (2 at 2.64 and 2 at 2.74 Å) [CdSe₄ tetrahedron, angles 107 to 121°]. Se1 has 2 Cd at 2.74 Å (107° apart), 2 Sm at 3.02 Å and 2 Cs at 3.73 Å. Se2 has 1 Cd at 2.64 Å, 2 Sm at 2.99 Å and 3 Cs (2 at 3.91 and 1 at 3.98 Å). The shortest Sm–Cd distance is 3.66 Å.", "Formation energy: −1.394 eV per atom, from bcc Cs (space group Im-3m), rhombohedral Sm (space group R-3m), hcp Cd (space group P6_3/mmc) and trigonal Se (space group P3_121).", "Magnetism: no moments survive from a start with parallel spins. Sm's 4f moment is left out, since its 4f electrons are held in the core.", "Band gap (BEEF-vdW): 2.07 eV, direct, at Γ."]}, "run_times": {"this_calculation": ["VASP, BEEF-vdW single point, 2 runs (12 atoms): 97 s (81 k-points) and 1.9 min (20 k-points, spin-polarised, light settings) on 16 vCPUs.", "The learned potential PET-OMat, finite-difference Hessian to precondition DFT's relaxation (12 atoms): 8 s on 4 vCPUs (Intel Xeon).", "VASP, BEEF-vdW relaxation (12 atoms, 20 k-points, 3 steps): 4.1 min on 16 vCPUs (AMD EPYC).", "VASP, BEEF-vdW single point with band energies (12 atoms, 24 k-points, bands at 53 k-points): 4.1 min on 16 vCPUs (AMD EPYC).", "Together these used 3.1 vCPU-hours."]}}